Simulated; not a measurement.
{"formula": "C6H6I2N2O", "space_group": "P-1", "property": "effective masses", "method": {"name": "r²SCAN+rVV10 without spin–orbit coupling or phonons, as the bare bands' conductivity masses, averaged over each edge's carriers at 300 K", "program": "The DFT code and BoltzTraP2 26.3.1"}, "notes": ["A carrier's mass is the harmonic mean over directions.", "The distance to the next band is the least at one k-point, among the states within 0.1 eV of the edge.", "Spin–orbit coupling on its heavy atoms can change the masses markedly.", "Values are capped at 50 mₑ. A heavier mass is only rough, and the interpolation's noise can make it far too light.", "Coordinates of k are in the reciprocal axes of the conventional cell.", "The remaining notes are on the crystal's structure and ground state.", "In a crystal of molecules, the gap in r²SCAN+rVV10 was typically 35 to 45% narrower than by G₀W₀ in our tests.", "With spin–orbit coupling a gap in r²SCAN+rVV10 is usually too narrow, so it needn't be nearer the real one than the gap without."], "structure": {"cell": {"a": 7.573, "b": 7.596, "c": 8.148, "alpha": 80.56, "beta": 72.32, "gamma": 86.56}, "sites": [["C", "2i", 0.0522, 0.2435, 0.4], ["C", "2i", 0.0556, 0.7145, 0.4402], ["C", "2i", 0.1381, 0.1214, 0.7017], ["C", "2i", 0.2077, 0.1339, 0.3931], ["C", "2i", 0.2482, 0.0697, 0.548], ["C", "2i", 0.3318, 0.0763, 0.2281], ["H", "2i", 0.0085, 0.294, 0.286], ["H", "2i", 0.1813, 0.6345, 0.4273], ["H", "2i", 0.1673, 0.0782, 0.8244], ["H", "2i", 0.2443, 0.2806, 0.0721], ["H", "2i", 0.3636, 0.9793, 0.549], ["H", "2i", 0.4055, 0.133, 0.9632], ["O", "2i", 0.441, 0.9499, 0.2371], ["N", "2i", 0.0108, 0.7737, 0.2945], ["N", "2i", 0.3149, 0.1639, 0.0771], ["I", "2i", 0.187, 0.6781, 0.0287], ["I", "2i", 0.3907, 0.549, 0.7163]], "relaxed_in": "r²SCAN+rVV10", "starting_structure": "a measured one from the Crystallography Open Database"}, "values": {"electron_mass_mₑ": 3.9, "electron_masses_by_direction_mₑ": {"at 16° from c": 1.7, "at 11° from [1−10]": 7.8, "at 18° from [110]": 20}, "electron_density_of_states_mass_mₑ": 6.3, "effective_density_of_conduction_states_at_300_K_per_cm3": 3.9e+20, "conduction_bottom_at": "near k = (0.32, −0.25, 0.45)", "distance_to_the_next_conduction_band_eV": 0.12, "hole_mass_mₑ": 4.8, "hole_masses_by_direction_mₑ": {"along c": 1.7, "at 15° from the normal to the bc plane": 49, "at 15° from the normal to the ac plane": "over 50"}, "hole_density_of_states_mass_mₑ": 9.6, "effective_density_of_valence_states_at_300_K_per_cm3": 7.5e+20, "valence_top_at": "zone-boundary point k = (0, 0.5, 0)", "distance_to_the_next_valence_band_eV": 0.06}, "ground_state": {"method": "r²SCAN+rVV10", "program": "dft", "energy_above_hull_meV_per_atom": 215, "magnetic_order": "none"}, "notes_on_the_results": {"notes": ["Holes, whose edge lies at the zone-boundary point k = (0, 0.5, 0): 1.67 mₑ along c, 48.7 at 15° from the normal to the bc plane and 230 at 15° from the normal to the ac plane, with a harmonic mean of 4.82. Their density-of-states mass, with all bands and valleys, is 9.62 mₑ. At the edge's own wavevector, the next band lies 0.28 eV lower. Among the states within 0.1 eV of the edge, that vertical distance falls to about 0.06 eV."], "on_the_method": {"known_error": "We have no test on crystals of molecules or on bands as narrow as its electrons' and holes', whose masses depend strongly on the functional, and whose real carriers often hop as small polarons."}}, "run_times": {"this_property": ["r²SCAN+rVV10 single point with band energies, 6 runs (34 atoms, 3×3×3 k-mesh): from 4 s (bands at 1 k-point) to 54 s (bands at 320 k-points) on 16 vCPUs, summing to 2.5 min.", "BoltzTraP2, band interpolation and Boltzmann transport (34 atoms, 7 bands, 450 irreducible k-points): 7 s on 4 vCPUs (AMD EPYC).", "Together these used 40 vCPU-minutes."]}}